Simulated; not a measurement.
{"formula": "HgBeTe2", "space_group": "Pmc2_1", "property": "lattice thermal conductivity", "of": {"temperature_K": 300}, "method": {"name": "the phonons' Boltzmann equation with three-phonon, four-phonon and isotope scattering, and wave-like tunnelling between branches, on forces from r²SCAN+rVV10", "program": "The DFT code, phono3py 4.13 and FourPhonon 1.3, with our own scripts for the force constants", "known_error": "In our test of r²SCAN near 300 K on 44 crystals that are bonded in three dimensions, it lay typically 13% above single crystals' measured values and 50% above polycrystals', and one in ten was off by a factor of 2."}, "notes": ["Hg and Be are ordered here on sites with like surroundings, over which a real sample may mix them at random. The conductivity is the ordered model's. Scattering by disorder is left out, so the disordered alloy's may be several times lower, above all where it mixes unlike masses.", "The conductivity is a mean over directions, for the perfect lattice as it is at 0 K, whether or not that survives to this temperature.", "The force constants were fitted to the forces in 178 randomly displaced supercells, with Born charges found by perturbation theory with r²SCAN.", "The strongest bonds set the cubic forces' share, which says little of a loosely held atom.", "The carriers' medians are weighted by the heat that each mode carries, and that of the free path needn't be the product of the other two. These medians follow whichever modes still carry the heat, so more scattering can raise them.", "Branches are counted from the lowest at each wavevector.", "The phonons' mesh has 1,377 wavevectors, and a listed mode's share of the heat is that of all its equivalent wavevectors together. The modes nearest Γ also stand for the longer waves that the mesh misses, so their shares, and those of the lowest frequencies, depend on the mesh. The four-phonon rates are sampled at random, so the lifetime and share of a mode that is scattered mostly that way can be far off.", "Tunnelling between branches is in the conductivity, and is left out of the shares of the heat and of the medians.", "An element's sites are numbered in the order in which the structure lists them.", "Wavevectors q are in the reciprocal axes of the conventional cell.", "The values leave out spin–orbit coupling.", "The remaining notes are on the crystal's structure and ground state.", "Without spin–orbit coupling, a narrow gap in r²SCAN+rVV10 of a compound of Sb, Te, Hg or Tl can be too wide as well as too narrow.", "With spin–orbit coupling a gap in r²SCAN+rVV10 is usually too narrow, so it needn't be nearer the real one than the gap without."], "structure": {"cell": {"a": 4.214, "b": 7.481, "c": 7.079}, "sites": [["Hg", "2a", 0, 0.1721, 0], ["Be", "2b", 0.5, 0.343, 0.4889], ["Te", "2a", 0, 0.19, 0.3944], ["Te", "2b", 0.5, 0.3668, 0.8352]], "relaxed_in": "r²SCAN+rVV10", "starting_structure": "a calculated one from the Alexandria database"}, "values": {"conductivity_W_per_m_K": 2.1, "conductivity_by_axis_W_per_m_K": {"a": 2.9, "b": 1.7, "c": 1.8}, "isotopically_pure_conductivity_W_per_m_K": 2.1, "conductivity_in_100_nm_grains_W_per_m_K": 1.3, "conductivity_by_axis_within_one_100_nm_grain_W_per_m_K": {"a": 2.0, "b": 0.89, "c": 0.95}, "frequency_below_which_heat_is_carried_in_100_nm_grains_cm-1": {"50%": 43, "90%": 108}, "percent_of_heat_by_the_lowest_three_branches_in_100_nm_grains": 39, "lattice_thermal_diffusivity_mm2_per_s": 1.6, "isochoric_heat_capacity_MJ_per_m3_K": 1.36, "heat_carriers": {"median_free_path_nm": 49, "median_speed_km_per_s": 1.6, "median_lifetime_ps": 30, "percent_of_heat_capacity_that_carries_half_the_heat": 0.65}, "frequency_below_which_heat_is_carried_cm-1": {"50%": 25, "90%": 90}, "percent_of_heat_by_frequency_cm-1": {"0 to 20": 39, "20 to 40": 27, "40 to 60": 11, "60 to 80": 10, "80 to 100": 5, "100 to 120": 3, "over 120": 5}, "percent_of_heat_by_branch": {"1": 21, "2": 22, "3": 14, "4": 7, "5": 6, "6": 2, "7 to 24": 27}, "modes_that_carry_the_most_heat": [{"branch": 1, "at": "q = (1/17, 0, 0)", "equivalent_wavevectors": 2, "frequency_cm-1": 8, "speed_km_per_s": 1.7, "lifetime_ps": 520, "percent_of_heat": 3.4}, {"branch": 3, "at": "q = (0, 1/9, 0)", "equivalent_wavevectors": 2, "frequency_cm-1": 17, "speed_km_per_s": 3.4, "lifetime_ps": 110, "percent_of_heat": 3.2}, {"branch": 2, "at": "q = (0, 1/9, 0)", "equivalent_wavevectors": 2, "frequency_cm-1": 8, "speed_km_per_s": 1.7, "lifetime_ps": 390, "percent_of_heat": 2.7}, {"branch": 2, "at": "q = (0, 0, 1/9)", "equivalent_wavevectors": 2, "frequency_cm-1": 9, "speed_km_per_s": 1.6, "lifetime_ps": 370, "percent_of_heat": 2.5}, {"branch": 3, "at": "q = (1/17, 0, 0)", "equivalent_wavevectors": 2, "frequency_cm-1": 15, "speed_km_per_s": 3.0, "lifetime_ps": 120, "percent_of_heat": 2.3}, {"branch": 4, "at": "q = (0, 1/9, 1/9)", "equivalent_wavevectors": 4, "frequency_cm-1": 25, "speed_km_per_s": 3.1, "lifetime_ps": 55, "percent_of_heat": 2.3}, {"branch": 1, "at": "q = (1/17, 0, 1/9)", "equivalent_wavevectors": 4, "frequency_cm-1": 12, "speed_km_per_s": 1.6, "lifetime_ps": 180, "percent_of_heat": 2.0}, {"branch": 1, "at": "q = (0, 0, 1/9)", "equivalent_wavevectors": 2, "frequency_cm-1": 8, "speed_km_per_s": 1.5, "lifetime_ps": 350, "percent_of_heat": 2.0}], "heat_capacity_weighted_anharmonic_linewidth_percent_of_frequency": 2.3, "cubic_forces_at_classical_thermal_displacements_percent_of_harmonic": 22, "four_phonon_percent_of_heat_carrying_phonons_scattering": 22, "tunnelling_percent_of_conductivity": 3}, "ground_state": {"method": "r²SCAN+rVV10", "program": "dft", "energy_above_hull_meV_per_atom": 36, "magnetic_order": "none"}, "notes_on_the_results": {"notes": ["The conductivity would be 35% higher without four-phonon scattering, and 1% lower in the relaxation-time approximation.", "Our own correction for the longest sound waves, which phono3py's mesh samples poorly, gives 14% of the conductivity.", "The grains' walls are taken to scatter every phonon. The conductivity in grains includes 0.06 W/(m K) of tunnelling, which was calculated again with the walls' scattering added to the modes' widths. The values by axis within one grain include tunnelling.", "By the fitted force constants, the lowest optical mode at Γ is 23 cm⁻¹, moving the atoms mostly along a, with 76% of its kinetic energy on Hg and 24% on Te (24% on Te2); and the lowest mode of the waves that double the cell, at q = (0, 1/2, 0), is 20 cm⁻¹, moving the atoms mostly along a, with 64% of its kinetic energy on Hg and 35% on Te (24% on Te2 and 11% on Te1). Under 40 cm⁻¹ the fit can be off by tens of cm⁻¹, and can hide a weak instability. A mode can be low because its atoms are heavy, so these shares needn't show which atom is held most loosely.", "A separate calculation of its harmonic spectrum, by frozen waves, found no imaginary mode at its own wavevectors."]}, "run_times": {"this_property": ["Drawing of randomly displaced supercells: 2 s on 4 vCPUs (AMD EPYC).", "r²SCAN+rVV10 single point, 160 runs: from 6 s (24 atoms, 12 k-points) to 39 s (40 atoms, 12 k-points) on 16 vCPUs, summing to 28 min.", "r²SCAN+rVV10 single point, 22 runs: from 15 s (24 atoms, 2×2×2 k-mesh) to 20 s (32 atoms, 6 k-points) on 4 vCPUs (AMD EPYC), summing to 6.2 min.", "r²SCAN DFPT permittivity and Born charges with their ground state (8 atoms, 108 k-points, 500-point k-mesh for the density and further k-points of its own for the field's response): 64 s on 16 vCPUs (AMD EPYC).", "phono3py and FourPhonon, phonon Boltzmann transport with three-phonon scattering and randomly sampled four-phonon processes, after a fit of force constants to given forces (8 atoms, 1,377 three-phonon q-points): 3.5 min on 16 vCPUs (AMD EPYC).", "Together these used 9.0 vCPU-hours."]}}